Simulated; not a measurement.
{"formula": "Ag3IrCl6F2", "space_group": "C2/m", "property": "relaxed structure and formation energy", "method": {"name": "r²SCAN", "program": "The DFT code, and the DFT code for spin–orbit coupling, in r²SCAN's locally collinear form", "known_error": "On oxides and halides in our tests, it missed measured formation enthalpies by 0.07 eV per atom and volumes by 1% on average. Its competing phases and elements may have used any of our builds. Put on one zero, their energies agreed within 0.13 meV per atom in nine of ten, but about one magnetic run in fifty ended in another state."}, "notes": ["A learned potential took the relaxation's first steps, and DFT finished it. No distortion of lower symmetry was looked for, except any that an order of spins or orbitals brings, so the crystal may be unstable against one.", "The values with spin–orbit coupling rest on a further run, with no atom moved and the spins started along c. All the others leave it out.", "The hull is built from a list of measured and predicted phases of these elements, in the same method. Most of those were relaxed by a learned potential and then loosely by DFT, which in a few left the potential's cell as it was.", "In our tests the cohesive energies of 22 transition metals missed by 0.4 eV per atom on average, and a compound carries its elements' errors in proportion.", "The states at the Fermi level are averaged over about 0.1 eV.", "A label such as Ag1 counts that element's sites, in the structure's order.", "The formation energy is relative to fcc Ag, fcc Ir, Cl₂ molecules and F₂ molecules.", "Our list of phases has no other structure of this formula, so none was compared.", "Without a U, r²SCAN can turn an insulating oxide or halide with moments into a metal.", "The magnetic orders were compared without spin–orbit coupling, which is strong on Ir, and can change which is lowest.", "r²SCAN can give a metal moments that are too large, or that the real one lacks, and can choose the wrong order."], "structure": {"cell": {"a": 13.537, "b": 6.846, "c": 5.809, "beta": 110.06}, "sites": [["Ag", "2a", 0, 0, 0], ["Ag", "4f", 0.25, 0.25, 0.5], ["Ir", "2d", 0, 0.5, 0.5], ["Cl", "4i", 0.3941, 0, 0.7389], ["Cl", "8j", 0.1038, 0.2569, 0.7493], ["F", "4i", 0.1571, 0, 0.2878]], "relaxed_in": "r²SCAN", "before_relaxation": {"source": "a calculated one from the Alexandria database", "space_group": "C2/m", "cell": {"a": 13.733, "b": 7.014, "c": 5.9, "beta": 109.64}, "sites": [["Ag", "2a", 0, 0, 0], ["Ag", "4f", 0.25, 0.25, 0.5], ["Ir", "2d", 0, 0.5, 0.5], ["Cl", "4i", 0.3922, 0, 0.7309], ["Cl", "8j", 0.1014, 0.262, 0.7468], ["F", "4i", 0.1548, 0, 0.2845]]}}, "values": {"formation_energy_eV_per_atom": -0.801, "energy_above_hull_meV_per_atom": 57, "cohesive_energy_eV_per_atom": 2.91, "band_gap_eV": 0.0, "states_at_fermi_level_per_eV_per_atom": 0.52, "unenhanced_sommerfeld_coefficient_mJ_per_K2_per_mol_of_atoms": 1.23, "density_g_per_cm3": 5.03, "volume_Å3_per_atom": 21.07, "magnetic_order": "ferromagnetic", "kind_of_order_is_decided_in_this_method": true, "net_moment_μB_per_formula_unit": 1.96, "formation_energy_with_spin_orbit_eV_per_atom": -0.809, "band_gap_with_spin_orbit_eV": 0.0, "states_at_fermi_level_with_spin_orbit_per_eV_per_atom": 0.58, "dimensions_of_bonding": 3, "is_polar": false, "nearest_neighbours_Å": {"Ag–F": 2.21, "Ir–Cl": 2.31}, "neighbours": {"Ag1": "2 F at 2.21 Å (180° apart) and 4 Cl at 2.93 Å [AgF₂Cl₄ octahedron, angles 74 to 106°]", "Ag2": "2 F at 2.23 Å (180° apart) and 4 Cl (2 at 2.61 and 2 at 2.83 Å) [AgF₂Cl₄ octahedron, angles 75 to 105°]", "Ir": "6 Cl (2 at 2.31 and 4 at 2.33 Å) [IrCl₆ octahedron]", "Cl1": "1 Ir at 2.31 Å and 2 Ag at 2.61 Å", "Cl2": "1 Ir at 2.33 Å and 2 Ag at 2.83 and 2.93 Å", "F": "3 Ag (1 at 2.21 and 2 at 2.23 Å)"}, "shortest_distances_of_other_pairs_Å": {"Ag–Ag": 3.42, "Ag–Ir": 3.79}, "lowest_mixture_of_other_formulas": [{"formula": "Ag3IrCl8", "space_group": "C222", "share_of_atoms": 0.333, "formation_energy_eV_per_atom": -0.638, "structure_is_from": "Alexandria"}, {"formula": "Ag2IrCl6", "space_group": "R-3", "share_of_atoms": 0.25, "formation_energy_eV_per_atom": -0.664, "structure_is_by_analogy": true}, {"formula": "AgIrF6", "space_group": "R-3", "share_of_atoms": 0.222, "formation_energy_eV_per_atom": -1.606, "structure_is_from": "OQMD"}, {"formula": "Ag3Cl4", "space_group": "P-1", "share_of_atoms": 0.194, "formation_energy_eV_per_atom": -0.626, "structure_is_by_analogy": true}], "energy_above_that_mixture_meV_per_atom": 57}, "notes_on_the_results": {"notes": ["Through its 4 Cl and 2 F, Ag1 shares corners with 8 Ag (Ag–F/Cl–Ag 129 to 142°) and 4 Ir. Through its 4 Cl and 2 F, Ag2 shares edges with 2 Ag and 2 Ir, and corners with 4 Ag (Ag–F/Cl–Ag 129 to 142°). Through its 6 Cl, Ir shares edges with 4 Ag, and corners with 4 Ag.", "Spin–orbit coupling takes its largest spin moment from 0.41 to 0.26 μB.", "The run with the coupling was started afresh, and also from larger moments. The starts ended within 0.1 meV per atom of each other, and the first is given. The spins' common axis was held where it started, and another may be lower in energy.", "With spin–orbit coupling, Ir's spin density can point many ways within each atom, and r²SCAN has no unique form for that. The run with it takes the locally collinear form, which follows the spin's direction at each point. The gap and Ir's spin can depend strongly on that choice, and on the code. The projected form, which is the DFT code's default and takes only the spin along one axis, tends to give narrower gaps, and the multicollinear form wider ones. None is known to be the most accurate. We haven't tested this form's energies or densities of states against another code."]}, "run_times": {"relaxation_and_ground_state": ["The learned potential PET-MAD, first guess at the structure, which DFT may not use (12 atoms): 19 s on 4 vCPUs (Intel Xeon).", "r²SCAN single point, 7 runs (12 atoms): from 17 s (75 k-points, light settings) to 36 s (48 k-points, spin-polarised) on 4 vCPUs (Intel Xeon), summing to 3.1 min.", "r²SCAN single point, 17 runs (spin-polarised): from 8 s (12 atoms, 96 k-points, light settings) to 91 s (24 atoms, 240 k-points) on 16 vCPUs, summing to 7.2 min.", "r²SCAN relaxation, 2 runs (spin-polarised): 51 s (12 atoms, 189 k-points, 8 steps) and 2.2 min (24 atoms, 240 k-points, 6 steps) on 16 vCPUs (Intel Xeon).", "r²SCAN single point with band energies, 2 runs (12 atoms, 480 k-points, spin-polarised): 19 s (bands at 242 k-points) and 48 s (bands at 32 k-points) on 16 vCPUs.", "r²SCAN single point (12 atoms, 75 k-points, with the density of states on a finer mesh, spin-polarised): 59 s on 16 vCPUs (Intel Xeon).", "r²SCAN+SOC single point, 2 runs (12 atoms, 75 k-points, with the density of states on a finer mesh): 3.2 to 7.0 min each on 16 vCPUs (Intel Xeon).", "Together these used 6.2 vCPU-hours."]}}